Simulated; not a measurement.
{"formula": "RbK2CeI6", "space_group": "R3", "property": "magnetic ground state among collinear orders", "method": {"name": "r²SCAN+U (U = 1 eV on Ce)", "program": "dft", "known_error": "On oxides and halides of Ce and uranium we have tested it on only two measured magnets, which are too few to give its error."}, "notes": ["The moments are spins alone, and a site's is that within a sphere whose radius is about 0.4 of its atom's shortest bond.", "The values with spin–orbit coupling rest on a further run, with no atom moved and the spins started along c. All the others leave it out. A small change in Ce's spin doesn't show that the coupling matters little.", "The electrons with a U may settle in several states, and this is the lowest that a search found in this cell. The moment on Ce is the spin alone, without the orbital moment, which opposes the spin and is usually larger.", "In our tests on UO₂, CeO₂ and CeF₃, the gap in r²SCAN+U was about 1 to 3 eV too narrow (against the measured gaps in Chen and Kaltsoyannis, J. Phys. Chem. C 126, 11426, 2022; Lukens et al., Chemical Science, 2023; and Itoh et al., Journal of Luminescence, 2009)."], "caution": "Some of these results are doubtful; see the notes after them.", "structure": {"cell": {"a": 8.774, "c": 23.04}, "sites": [["Rb", "3a", 0, 0, 0], ["K", "3a", 0, 0, 0.1981], ["K", "3a", 0, 0, 0.7111], ["Ce", "3a", 0, 0, 0.5111], ["I", "9b", 0.0476, 0.3479, 0.1035], ["I", "9b", 0.0539, 0.6725, 0.2634]], "relaxed_in": "r²SCAN+U (U = 1 eV on Ce)", "starting_structure": "a calculated one from the Alexandria database"}, "values": {"magnetic_order": "ferromagnetic", "kind_of_order_is_decided_in_this_method": false, "net_moment_μB_per_formula_unit": 1.0, "magnetisation_T": 0.023, "site_moments_μB": {"Ce": 1.03}, "with_spin_orbit": {"sizes_of_spin_moments_μB": {"Ce": 1.02}, "net_spin_moment_μB_per_formula_unit": 0.99}, "without_it_on_the_same_k_points": {"sizes_of_spin_moments_μB": {"Ce": 1.03}, "net_spin_moment_μB_per_formula_unit": 1.0}}, "ground_state": {"method": "r²SCAN+U", "program": "dft", "energy_above_hull_meV_per_atom": 29}, "notes_on_the_results": {"notes": ["The magnetic order is undecided, since the lowest states are too close to rank with confidence. One of them has opposed spins and no net moment, and the values are for another. The spins lie 8.8 Å or more apart and hardly couple, so they would be paramagnetic at all but the lowest temperatures.", "This is the lowest state found from five collinear starts. With the full k-points, and relaxed only where that promised a gain, the best other state, in which the share of Ce–Ce pairs that are opposed is 2/3 at 8.77 Å and 1/3 at 9.20 Å, lies within 0.1 meV per Ce of it."]}}